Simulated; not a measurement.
{"formula": "OsGe2", "space_group": "C2/m", "property": "relaxed structure and ground state", "method": {"name": "revPBE", "program": "dft", "in_general": "The crystal is relaxed with density functional theory in a plane-wave PAW code, using revPBE, a GGA functional, with spin. DFT starts from a learned potential's guess (PET-MAD or PET-OMat) where that lies near the starting structure, and from the starting structure too where the guess goes far. A few collinear magnetic orders are tried wherever a moment survives, and the relaxation keeps the starting symmetry unless such an order lowers it. All this is at 0 K, for perfectly ordered crystals, without zero-point energy, spin–orbit coupling, a Hubbard U or long-range dispersion forces."}, "structure": {"cell": {"a": 9.127, "b": 3.145, "c": 7.787, "beta": 119.18}, "sites": [["Os", "4i", 0.1539, 0, 0.2006], ["Ge", "4i", 0.1443, 0, 0.5327], ["Ge", "4i", 0.3991, 0, 0.1111]], "relaxed_in": "revPBE", "starting_structure": "a calculated one from the Materials Project", "before_relaxation": {"space_group": "C2/m", "cell": {"a": 9.001, "b": 3.114, "c": 7.716, "beta": 119.21}, "sites": [["Os", "4i", 0.1547, 0, 0.2014], ["Ge", "4i", 0.1439, 0, 0.532], ["Ge", "4i", 0.3987, 0, 0.1086]]}}, "values": {"volume_Å3_per_atom": 16.26, "density_g_per_cm3": 11.42, "formation_energy_eV_per_atom": -0.051, "band_gap_eV": 0.0, "magnetic_order": "none"}, "notes_on_the_results": {"notes": ["Relaxed OsGe₂: space group C2/m, 6 atoms in the primitive cell, 16.26 Å³ per atom, 11.42 g/cm³", "Neighbours: Os has 8 Ge at 2.54 to 2.73 Å and 3 Os (1 at 3.02 and 2 at 3.14 Å). Ge1 has 3 Ge (1 at 2.43 and 2 at 2.72 Å) and 3 Os (2 at 2.54 and 1 at 2.63 Å). Ge2 has 5 Os (2 at 2.61, 1 at 2.65 and 2 at 2.73 Å) and 5 Ge (2 at 2.88, 1 at 3.08 and 2 at 3.14 Å).", "Formation energy: −0.051 eV per atom, from hcp Os (space group P6_3/mmc) and Ge (space group Fd-3m).", "Magnetism: no moments. No lower state came from starting with parallel spins.", "Band gap (revPBE): none, as the valence and conduction bands overlap, by at least 0.13 eV. The density of states at the Fermi level, averaged over about 0.1 eV, is 0.13 per eV per atom."]}, "run_times": {"this_calculation": ["revPBE single point, 5 runs (6 atoms): from 5 s (400 k-points, light settings) to 11 s (960 k-points) on 4 vCPUs (AMD EPYC), summing to 40 s.", "revPBE relaxation (6 atoms, 450 k-points, 7 steps): 13 s on 4 vCPUs (AMD EPYC).", "revPBE single point with band energies, 2 runs (6 atoms, 525 k-points): 10 s (bands at 614 k-points) and 20 s (bands at 2,257 k-points) on 16 vCPUs (Intel Xeon).", "revPBE single point with band energies, 2 runs (6 atoms, 525 k-points): 6 s (bands at 23 k-points) and 6 s (bands at 15 k-points) on 4 vCPUs (AMD EPYC).", "Together these used 12 vCPU-minutes."]}}